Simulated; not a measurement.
{"formula": "CaPtSi3", "space_group": "I4mm", "property": "relaxed structure and formation energy", "method": {"name": "r²SCAN", "program": "dft", "known_error": "On alloys and other crystals with few anions or none in our tests, it missed measured formation enthalpies by 0.05 eV per atom and volumes by 1.5% on average."}, "notes": ["A learned potential took the relaxation's first steps, and DFT finished it. No distortion of lower symmetry was looked for, except any that an order of spins or orbitals brings, so the crystal may be unstable against one.", "The values with spin–orbit coupling rest on a further run, with no atom moved. All the others leave it out.", "The hull is built from a list of measured and predicted phases of these elements, in the same method. Most of those were relaxed by a learned potential and then loosely by DFT, which in a few left the potential's cell as it was.", "In our tests the cohesive energies of 22 transition metals missed by 0.4 eV per atom on average, and a compound carries its elements' errors in proportion.", "The states at the Fermi level are averaged over about 0.1 eV.", "A label such as Si1 counts that element's sites, in the structure's order.", "The formation energy is relative to fcc Ca, fcc Pt and diamond Si.", "Our list of phases has no other structure of this formula, so none was compared."], "structure": {"cell": {"a": 4.23, "c": 9.825}, "sites": [["Ca", "2a", 0, 0, 0], ["Pt", "2a", 0, 0, 0.3581], ["Si", "2a", 0, 0, 0.6002], ["Si", "4b", 0, 0.5, 0.2408]], "relaxed_in": "r²SCAN", "before_relaxation": {"source": "a calculated one from the Materials Project", "space_group": "I4mm", "cell": {"a": 4.23, "c": 9.843}, "sites": [["Ca", "2a", 0, 0, 0], ["Pt", "2a", 0, 0, 0.3577], ["Si", "2a", 0, 0, 0.5996], ["Si", "4b", 0, 0.5, 0.2406]]}}, "values": {"formation_energy_eV_per_atom": -0.683, "energy_above_hull_meV_per_atom": 12, "cohesive_energy_eV_per_atom": 5.04, "band_gap_eV": 0.0, "states_at_fermi_level_per_eV_per_atom": 0.27, "unenhanced_sommerfeld_coefficient_mJ_per_K2_per_mol_of_atoms": 0.64, "density_g_per_cm3": 6.03, "volume_Å3_per_atom": 17.58, "magnetic_order": "none", "formation_energy_with_spin_orbit_eV_per_atom": -0.681, "band_gap_with_spin_orbit_eV": 0.0, "states_at_fermi_level_with_spin_orbit_per_eV_per_atom": 0.26, "dimensions_of_bonding": 3, "is_polar": true, "nearest_neighbours_Å": {"Pt–Si": 2.38, "Ca–Si": 3.15}, "neighbours": {"Ca": "12 Si (4 at 3.15, 4 at 3.17 and 4 at 3.31 Å) and 4 Pt at 3.30 Å [1 more Si at 3.93 Å]", "Pt": "5 Si (1 at 2.38 and 4 at 2.41 Å) and 4 Ca at 3.30 Å", "Si1": "1 Pt at 2.38 Å, 4 Si at 2.53 Å and 4 Ca at 3.15 Å", "Si2": "2 Pt at 2.41 Å, 2 Si at 2.53 Å and 4 Ca (2 at 3.17 and 2 at 3.31 Å) [4 more Si at 2.99 Å]"}, "lowest_mixture_of_other_formulas": [{"formula": "Ca2Pt3Si5", "space_group": "Ibam", "share_of_atoms": 0.5, "formation_energy_eV_per_atom": -0.881, "structure_is_from": "the Materials Project"}, {"formula": "Ca2PtSi3", "space_group": "P6/mmm", "share_of_atoms": 0.3, "formation_energy_eV_per_atom": -0.848, "structure_is_by_analogy": true}, {"formula": "Si", "share_of_atoms": 0.2}], "energy_above_that_mixture_meV_per_atom": 12}, "measured": ["The measured superconducting critical temperature is 2.3 K, from the heat capacity's onset, on a polycrystal with impurity phases (Eguchi et al., arXiv:1006.4807, 2010)."], "notes_on_the_results": {"notes": ["The relaxed crystal is itself among the listed phases, one from the Materials Project, and the Materials Project or the COD lists a sample in its space group.", "No moments survive from a start with parallel spins."]}, "run_times": {"relaxation_and_ground_state": ["r²SCAN single point, 4 runs (5 atoms): from 4 s (400 k-points, light settings) to 15 s (400 k-points, spin-polarised, light settings) on 4 vCPUs (AMD EPYC), summing to 35 s.", "r²SCAN relaxation (5 atoms, 512 k-points, 4 steps): 15 s on 4 vCPUs (AMD EPYC).", "r²SCAN single point with band energies (5 atoms, 512 k-points, bands at 210 k-points): 23 s on 4 vCPUs (Intel Xeon).", "r²SCAN single point with density of states (5 atoms, 243 k-points, 1,944-point k-mesh for the density of states): 11 s on 4 vCPUs (AMD EPYC).", "r²SCAN+SOC single point with density of states (5 atoms, 243 k-points, 1,944-point k-mesh for the density of states): 23 s on 16 vCPUs (Intel Xeon).", "Together these used 12 vCPU-minutes."]}}